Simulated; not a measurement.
{"formula": "Cr4AuGaC2", "space_group": "P-6m2", "property": "magnetic ground state among collinear orders", "method": {"name": "r²SCAN", "program": "dft", "known_error": "On metals of V to Ni other than oxides and halides in our tests, it told rightly whether a magnet has a net moment or is an antiferromagnet in 82 of 96, made strong magnets' net moments 14% too large on average, and gave moments to 13 of 22 that have no magnetic order. Its competing phases and elements may have used any of our builds. Put on one zero, their energies agreed within 0.13 meV per atom in nine of ten, but about one magnetic run in fifty ended in another state."}, "notes": ["The moments are spins alone, and a site's is that within a sphere whose radius is about 0.4 of its atom's shortest bond.", "A label such as Cr1 counts that element's sites, in the structure's order.", "The values with spin–orbit coupling rest on a further run, with no atom moved and the spins started along c. All the others leave it out.", "The polarisation is averaged over about 0.1 eV.", "Moments that are too large can reverse the polarisation's sign, as they do in iron.", "r²SCAN puts the magnetic metals Cr, Fe and Co too low in energy beside many of their compounds, so one that has been made can seem unstable, most of all where that element is among its competing phases.", "In our tests r²SCAN made most magnetic metals' net moments too large, a few by over half. A weak moment can be several times too large, and even a large one may not be real."], "caution": "Some of these results are doubtful; see the notes after them.", "values": {"magnetic_order": "ferrimagnetic", "kind_of_order_is_decided_in_this_method": true, "net_moment_μB_per_formula_unit": 0.33, "magnetisation_T": 0.039, "site_moments_μB": {"Cr1": -1.89, "Cr2": 1.98, "Au": 0.08, "Ga": 0.09}, "spin_polarisation_at_fermi_level_percent": 48, "with_spin_orbit": {"sizes_of_spin_moments_μB": {"Cr": 1.94}, "net_spin_moment_μB_per_formula_unit": 0.32}, "without_it_on_the_same_k_points": {"sizes_of_spin_moments_μB": {"Cr": 1.94}, "net_spin_moment_μB_per_formula_unit": 0.33}, "list_of_orders": [{"order": "the ground state's order (spins opposed in all of the Cr1–Cr2 pairs at 2.69 Å, none of the Cr1–Cr1 pairs at 4.18 Å and none of the Cr2–Cr2 pairs at 4.42 Å)", "energy_meV_per_magnetic_atom": 0}, {"order": "spins opposed in all of the Cr1–Cr2 pairs at 2.69 Å, none of the Cr1–Cr1 pairs at 4.18 Å and all of the Cr2–Cr2 pairs at 4.42 Å", "energy_meV_per_magnetic_atom": 0.3}, {"order": "spins opposed in all of the Cr1–Cr2 pairs at 2.69 Å, all of the Cr1–Cr1 pairs at 4.18 Å and all of the Cr2–Cr2 pairs at 4.42 Å", "energy_meV_per_magnetic_atom": 39}]}, "structure": {"cell": {"a": 2.973, "c": 12.735}, "sites": [["Cr", "2g", 0, 0, 0.336], ["Cr", "2h", "1/3", "2/3", 0.1737], ["Au", "1a", 0, 0, 0], ["Ga", "1d", "1/3", "2/3", 0.5], ["C", "2i", "2/3", "1/3", 0.2548]], "relaxed_in": "r²SCAN", "starting_structure": "a calculated one from the Open Quantum Materials Database"}, "ground_state": {"method": "r²SCAN", "program": "dft", "energy_above_hull_meV_per_atom": 48}, "notes_on_the_results": {"notes": ["By their coarse meshes of k-points, the list's energies can be several meV off.", "Spins are opposed in all of the Cr1–Cr2 pairs at 2.69 Å and in none of the Cr1–Cr1 pairs at 2.97 Å.", "This is the lowest state found from 24 collinear starts. The list's distances and energies, per Cr, are from rougher runs with fewer k-points, on the structure relaxed from parallel spins. Some spins of a parallel start turned over by themselves, so there is no relaxed parallel state to compare with. The list leaves out further states, from +44 up."]}}